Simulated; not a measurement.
{"formula": "Cd3ZnTe4", "space_group": "P-43m", "property": "point defect", "of": {"defect": "Li on Zn's site"}, "method": {"name": "r²SCAN+rVV10 supercell at one k-point, searched from several starting structures in PBEsol, corrected for its size, and set against HSE06's band edges, with the energies of the states that are stable or nearly so from a larger supercell of 96 atoms", "program": "VASP 6.6.1, with our DFT code for the band edges and the permittivity, and pydefect 0.10.1 for the correction", "known_error": "Twenty-four acceptors' levels were 0.26 eV from measured ones on average, and mostly too deep; formation energies were 0.5 eV off for Schottky and Frenkel pairs, nearly all in halides, and a like calculation of neutral oxygen vacancies was 0.8 eV off; those tests had no larger supercell, with which 21 acceptors' error fell from 0.22 to 0.16 eV."}, "notes": ["Charges from +1 to −1 were calculated, in a supercell of 48 atoms whose images lie 11.1 Å apart. There, at one mean-value k-point, away from Γ, VASP relaxed nine defect structures with PBEsol, and then, with r²SCAN+rVV10, the best at each charge that the defect held. A relaxation stops, often at its first step in the second functional, once it is predicted to gain under 4 meV more in the first or 8 meV in the second, and that gain is counted. One that runs out of steps may have up to 50 meV left. The size correction (after Kumagai and Oba) uses a static permittivity of 10.5.", "Only the nearest neighbours are listed, so longer bonds may be left out.", "The remaining notes are on the crystal's structure and ground state.", "The gap in r²SCAN+rVV10 is typically 20 to 30% too narrow, by our tests.", "With spin–orbit coupling a gap in r²SCAN+rVV10 is usually too narrow, so it needn't be nearer the real one than the gap without."], "values": {"host_band_gap_eV": 1.71, "stable_charges": [0, -1], "transition_levels": [{"charges": "0/-1", "above_valence_band_eV": 0.08, "below_conduction_band_eV": 1.63, "kind": "shallow acceptor"}], "formation_energy_with_fermi_level_at_valence_band_top_eV": {"+1": 1.45, "0": 0.85, "-1": 0.93}, "formation_energy_with_fermi_level_in_mid_gap_eV": 0.07, "growth_for_these_energies": {"favours_the_defect": "most", "chemical_potentials_from_elements_at_0_K_eV": {"Li": -1.77, "Zn": -1.07}, "in_equilibrium_with": ["the phases into which the crystal would decompose, in its place", "elemental Te", "solid ZnTe from the Materials Project", "solid Li₂Te from the Materials Project"]}}, "structure": {"cell": {"a": 6.406}, "sites": [["Cd", "3c", 0, 0.5, 0.5], ["Zn", "1a", 0, 0, 0], ["Te", "4e", 0.2393, 0.2393, 0.2393]], "relaxed_in": "r²SCAN+rVV10", "starting_structure": "an ordered model of a disordered alloy, made by putting other elements into a structure from the Materials Project or the Crystallography Open Database and relaxing it with the learned potential PET-OMat"}, "ground_state": {"method": "r²SCAN+rVV10", "program": "our DFT code", "energy_above_hull_meV_per_atom": 8, "magnetic_order": "none"}, "notes_on_the_results": {"notes": ["Aligned by the mean electrostatic potential, HSE06's valence-band top lies 0.23 eV below r²SCAN+rVV10's, and its conduction-band bottom 0.20 eV above r²SCAN+rVV10's, whose gap is 1.28 eV with the supercell's settings. These values leave out spin–orbit coupling, which narrows the ground state's gap by 0.26 eV. Unless it is said below, a deep level stays put while those edges move, so its depth changes by that edge's shift.", "With r²SCAN+rVV10, VASP also relaxed the states that are stable or nearly so in a larger supercell, of 96 atoms whose images lie 15.7 Å apart, and corrected them likewise. That changed their energies by 0.00 eV at −1. The results include those changes, while the structures and any other state's energy are the first cell's. Counting from the valence-band top, the first cell alone gave (0/−1) shallow, about 0.079 eV from the valence-band top by a hydrogen-like model.", "The level (0/−1) is shallow: no deeper state of its hole was found by a search that began in PBEsol, and a hydrogen-like model with a calculated band mass of 0.64 free-electron masses binds it by roughly 0.079 eV. No positive state was found to be stable in the gap (though the crossing (+1/−1) lies only 0.26 eV inside the valence band).", "At a charge of −1, it has 4 Te at 2.71 Å, where Zn had 4 Te at 2.66 Å.", "At a charge of +1 it or the atoms near it can rearrange, but the best such structure that was found misses being stable by 0.60 eV where it comes nearest: it has 4 Te at 2.59 to 2.77 Å, where Zn had 4 Te at 2.66 Å, and lies 0.6 Å off the site, and 2 Te atoms have moved 0.8 Å off their sites, and two Te have formed a bond of 2.85 Å.", "These energies put the crystal 8 meV per atom above its competing phases of other formulas, which is within the functional's error, so it is taken as level with them, which narrows the chemical potentials' range or fixes them.", "With the Fermi level less than 0.78 eV below the conduction-band bottom its energy is below zero, so it would form until it had pushed the Fermi level back."]}, "run_times": {"this_property": ["Our DFT code, r²SCAN single point, 2 runs (8 atoms): 6 s (32 k-points) and 8 s (128 k-points) on 4 vCPUs (AMD EPYC).", "Our DFT code, r²SCAN single point with band energies, 3 runs (8 atoms): from 8 s (32 k-points, bands at 19 k-points) to 10 s (5×5×5 k-mesh, bands at 4 k-points) on 4 vCPUs (AMD EPYC), summing to 26 s.", "Our DFT code, HSE06 single point with band energies (8 atoms, 54 k-points, bands at 1 k-point): 37 s on 16 vCPUs (AMD EPYC).", "Our DFT code, r²SCAN DFPT Γ-point phonons, permittivity and Born charges with their ground state (8 atoms, 5×5×5 k-mesh, 7×7×7 k-mesh for the density and further k-points of its own for the field's response): 77 s on 16 vCPUs (AMD EPYC).", "pydefect, finite-size charge corrections, 10 runs: 2 to 3 s each on 4 vCPUs, summing to 23 s.", "Its runs, timed or not, include those on the perfect crystal, and any on an element, but not those behind its hull of competing phases."]}}